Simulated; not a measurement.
{"formula": "Rh4CuIn3", "space_group": "P4/mmm", "property": "band gap", "method": {"name": "HSE06, without phonons or spin–orbit coupling", "program": "dft", "known_error": "In our tests HSE06 closed several narrow gaps, of up to 0.3 eV, and an optical one of 0.75 eV. A zero can also be false where the real crystal has a lower symmetry."}, "structure": {"cell": {"a": 4.45, "c": 6.267}, "sites": [["Rh", "4i", 0, 0.5, 0.2437], ["Cu", "1a", 0, 0, 0], ["In", "1b", 0, 0, 0.5], ["In", "1c", 0.5, 0.5, 0], ["In", "1d", 0.5, 0.5, 0.5]], "relaxed_in": "r²SCAN", "starting_structure": "a calculated one from the Alexandria database"}, "values": {"band_gap_eV": 0.0, "band_gap_with_spin_orbit_eV": null}, "ground_state": {"method": "r²SCAN", "program": "dft", "energy_above_hull_meV_per_atom": 11, "band_gap_eV": 0.0, "magnetic_order": "none"}, "notes_on_the_results": {"notes": ["HSE06 with spin–orbit coupling wasn't run, since so plain a metal would have no gap with it either."]}, "run_times": {"this_property": ["HSE06 single point with band energies (8 atoms, 108 k-points, bands at 6 k-points): 21 s on 16 vCPUs (AMD EPYC)."]}}